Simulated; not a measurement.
{"formula": "Cs3Sb2Br9", "space_group": "P-3m1", "property": "an insulator's band gap by Slater's half-occupation idea, a semilocal stand-in for GW", "method": {"name": "the DFT-1/2 method, starting from the crystal as relaxed in r²SCAN+rVV10", "program": "VASP 6.6.1; Quantum ESPRESSO 7.5 for the free atoms' tabulated potentials", "run_in": "PBEsol-1/2", "in_general": "Ferreira, Marques and Teles's method (2008) adds to PBEsol the change in an atom's potential on losing half an electron, cut off to give the widest gap. It is self-consistent, without spin–orbit coupling. Against Tran and Blaha's measured gaps (2017), ours average 0.3 eV too wide for 32 semiconductors (at worst 1.0), and too narrow for five wide-gap oxides (0.5), seven wide-gap halides (1.0), and copper(I) oxide and halides (0.9). Quantum ESPRESSO's atomic code gives that change in the potential, and VASP the levels. Our own scripts trim the change, add it to the PAW data, choose the shells and radii, and find the band edges.", "caveats": ["Its base functional and its rule for d shells were kept here partly because the alternatives overshot measured gaps further, and this crystal may have been among those compared."]}, "structure": {"cell": {"a": 7.829, "c": 9.668}, "sites": [["Cs", "1a", 0, 0, 0], ["Cs", "2d", "1/3", "2/3", 0.3305], ["Sb", "2d", "1/3", "2/3", 0.8087], ["Br", "3e", 0.5, 0, 0], ["Br", "6i", 0.1676, 0.8324, 0.6602]], "relaxed_in": "r²SCAN+rVV10", "starting_structure": "a measured one from the Crystallography Open Database"}, "values": {"band_gap_in_PBEsol-1/2_in_eV": 2.88, "excess_of_the_least_direct_gap_over_the_band_gap_in_PBEsol-1/2_in_eV": 0}, "notes_on_the_results": {"notes": ["Band gap in PBEsol-1/2, by VASP, on the structure that r²SCAN+rVV10 gave: 2.88 eV, direct, at Γ.", "In plain PBEsol, the valence top's projection on the atoms' orbitals is 68% Br p and 31% Sb s. Half an electron was taken from each of Br 4p and Sb 5s.", "The radii were scanned on a coarser k-mesh, where plain PBEsol gives a gap of 1.76 eV. With Br 4p's potential cut off at 1.53, 1.79 and 2.10 Å, the gap is 2.77, 2.88 and 2.74 eV, against 1.89 without it, so 1.77 Å was taken, at the peak of a curve through those. With Sb 5s's potential cut off at 0.83, 0.97 and 1.14 Å, the gap is 2.86, 2.88 and 2.85 eV, against 2.74 without it, so 0.96 Å was taken, at the peak of a curve through those.", "With the correction, the projection is 68% Br p and 32% Sb s at the valence top, and 62% Sb p and 21% Br p at the conduction bottom.", "Band gap in r²SCAN+rVV10 itself, by our DFT code in the ground state: 2.01 eV, direct, at Γ."]}, "run_times": {"this_calculation": ["VASP, PBEsol-1/2 ground state and band-edge search, with the coarser runs that choose the correction (14 atoms, 18 k-points): 9.2 min on 16 vCPUs (AMD EPYC)."]}}